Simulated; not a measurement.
{"formula": "Au2Ga2SeS3", "space_group": "C2", "property": "relaxed structure and formation energy", "method": {"name": "r²SCAN", "program": "our DFT code", "known_error": "On compounds other than oxides and halides in our tests, it missed measured formation enthalpies by 0.06 eV per atom and volumes by 1.6% on average. Its competing phases and elements may have used any of our builds. Put on one zero, their energies agreed within 0.13 meV per atom in nine of ten, but about one magnetic run in fifty ended in another state."}, "notes": ["The values with spin–orbit coupling rest on a further run, with no atom moved. All the others leave it out. In our tests on six compounds, our DFT code and VASP differed by 0.01 eV per atom on average in the coupling's effect on the formation energy.", "The hull is built from a list of measured and predicted phases of these elements, in the same method. Most of those were relaxed by a learned potential and then loosely by DFT, which in a few left the potential's cell as it was.", "In our tests the cohesive energies of 22 transition metals missed by 0.4 eV per atom on average, and a compound carries its elements' errors in proportion.", "A label such as S1 counts that element's sites, in the structure's order.", "The formation energy is relative to fcc Au, α-Ga, trigonal Se and orthorhombic S₈.", "Our list of phases has no other structure of this formula, so none was compared.", "The gap in r²SCAN is typically 20 to 30% too narrow, by our tests."], "caution": "Some of these results are doubtful; see the notes after them.", "values": {"formation_energy_eV_per_atom": -0.441, "energy_above_hull_meV_per_atom": 100, "cohesive_energy_eV_per_atom": 3.43, "band_gap_eV": 1.64, "gap_is_direct": false, "least_direct_gap_eV": 1.94, "density_g_per_cm3": 6.56, "volume_Å3_per_atom": 22.43, "magnetic_order": "none", "formation_energy_with_spin_orbit_eV_per_atom": -0.428, "band_gap_with_spin_orbit_eV": 1.6, "least_direct_gap_with_spin_orbit_eV": 1.89, "dimensions_of_bonding": 3, "is_polar": true, "nearest_neighbours_Å": {"Ga–S": 2.3, "Au–S": 2.32, "Ga–Se": 2.39}, "neighbours": {"Au": "3 S (1 at 2.32, 1 at 2.34 and 1 at 3.06 Å, the nearest two 143° apart) and 1 Se at 3.12 Å [AuS₃Se, with angles of 79 to 143°]", "Ga": "3 S (1 at 2.30, 1 at 2.31 and 1 at 2.35 Å) and 1 Se at 2.39 Å [GaS₃Se tetrahedron, angles 102 to 115°]", "Se": "2 Ga at 2.39 Å (111° apart) and 2 Au at 3.12 Å", "S1": "2 Au at 2.34 Å and 2 Ga at 2.35 Å", "S2": "2 Ga at 2.30 and 2.31 Å and 2 Au at 2.32 and 3.06 Å"}, "shortest_distances_of_other_pairs_Å": {"Au–Ga": 3.4, "Au–Au": 3.73, "Ga–Ga": 3.9}, "lowest_mixture_of_other_formulas": [{"formula": "Ga2S3", "space_group": "Cc", "share_of_atoms": 0.625, "formation_energy_eV_per_atom": -0.813, "structure_is_from": "the Materials Project"}, {"formula": "AuSe", "space_group": "C2/m", "share_of_atoms": 0.25, "formation_energy_eV_per_atom": -0.132, "structure_is_from": "the Materials Project"}, {"formula": "Au", "share_of_atoms": 0.125}], "energy_above_that_mixture_meV_per_atom": 100}, "structure": {"cell": {"a": 11.55, "b": 5.893, "c": 5.973, "beta": 118.02}, "sites": [["Au", "4c", 0.1381, 0, 0.9111], ["Ga", "4c", 0.1252, 0.6485, 0.3645], ["Se", "2a", 0, 0.4197, 0], ["S", "2b", 0, 0.8687, 0.5], ["S", "4c", 0.2265, 0.3803, 0.6779]], "relaxed_in": "r²SCAN", "before_relaxation": {"source": "a calculated one from the Open Quantum Materials Database", "space_group": "C2", "cell": {"a": 12.276, "b": 5.734, "c": 5.78, "beta": 117.1}, "sites": [["Au", "4c", 0.1331, 0, 0.8695], ["Ga", "4c", 0.1269, 0.5256, 0.3809], ["Se", "2a", 0, 0.2906, 0], ["S", "2b", 0, 0.7433, 0.5], ["S", "4c", 0.2496, 0.2736, 0.718]]}}, "notes_on_the_results": {"notes": ["DFT reaches this structure both by itself and after a learned potential has taken the relaxation's first steps. No distortion of lower symmetry was looked for, except any that an order of spins or orbitals brings, so the crystal may be unstable against one.", "The crystal's relaxation moved far from the starting structure.", "Through its 1 Se and 3 S, Au shares corners with 4 Au (Au–S/Se–Au 75 to 141°) and 8 Ga. Through its 1 Se and 3 S, Ga shares corners with 8 Au and 4 Ga (Ga–S/Se–Ga 111 to 116°).", "No moments survive from a start with parallel spins.", "The band gap is indirect, from the zone-boundary point k = (1, 0, 0) to Γ. The least direct gap lies at Γ. Here k is in the reciprocal axes of the conventional cell."]}, "run_times": {"relaxation_and_ground_state": ["The learned potential PET-MAD, first guess at the structure, which DFT may not use (8 atoms): 12 s on 4 vCPUs (AMD EPYC).", "Our DFT code, r²SCAN single point, 4 runs (8 atoms): from 8 s (32 k-points) to 19 s (245 k-points) on 4 vCPUs (AMD EPYC), summing to 59 s.", "Our DFT code, r²SCAN relaxation (8 atoms, 120 k-points, 13 steps): 22 s on 16 vCPUs (AMD EPYC).", "Our DFT code, r²SCAN relaxation, 2 runs (8 atoms, 60 k-points): 11 s (2 steps) and 31 s (11 steps) on 4 vCPUs (AMD EPYC).", "Our DFT code, r²SCAN single point with band energies, 2 runs (8 atoms, 60 k-points): 12 s (bands at 10 k-points) and 23 s (bands at 87 k-points) on 4 vCPUs (AMD EPYC).", "Our DFT code, r²SCAN+SOC single point with band energies (8 atoms, 32 k-points, bands at 11 k-points): 25 s on 4 vCPUs (AMD EPYC).", "Together these used 17 vCPU-minutes."]}}